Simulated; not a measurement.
{"formula": "La2Rh3Al5", "space_group": "Ibam", "property": "Bader charges", "method": {"name": "r²SCAN, with Bader's analysis of the density", "program": "our DFT code", "known_error": "In our tests on over 100 crystals, our DFT code's and VASP's mean charges of an element differed by 0.01 e in the median, and by about 0.3 e at most, in perchlorates, where our DFT code's match a calculation with all the electrons."}, "notes": ["Sites are numbered by element in the order of the structure's list, and are given only where an element's atoms differ by 0.05 e or more.", "A Bader charge is not an oxidation state: in a salt it's usually smaller, and in an alloy it also counts how the atoms share the space.", "Our own script averages the atoms' charges, and gives any maximum of the density on a bond between two like atoms of a non-metal or metalloid to those atoms.", "Electrons between the atoms, as in an electride, count as an atom's unless the density has a maximum there."], "structure": {"cell": {"a": 10.36, "b": 12.795, "c": 5.774}, "sites": [["La", "8j", 0.2225, 0.3585, 0], ["Rh", "4a", 0, 0, 0.25], ["Rh", "8j", 0.0977, 0.6437, 0], ["Al", "4b", 0.5, 0, 0.25], ["Al", "8g", 0, 0.2082, 0.25], ["Al", "8j", 0.1642, 0.0872, 0]], "relaxed_in": "r²SCAN", "starting_structure": "a calculated one from the Alexandria database"}, "values": {"mean_charges_e": {"La": 1.43, "Rh": -2.74, "Al": 1.07}, "charges_of_unlike_sites_e": {"Rh1": -2.8, "Rh2": -2.71, "Al1": 1.42, "Al2": 0.93, "Al3": 1.05}, "mean_basin_volumes_Å3": {"La": 21.6, "Rh": 29.9, "Al": 11.7}}, "ground_state": {"method": "r²SCAN", "program": "our DFT code", "energy_above_hull_meV_per_atom": 59, "magnetic_order": "none"}, "run_times": {"this_property": ["Our DFT code, r²SCAN single point with Bader charges (20 atoms, 288 k-points): 29 s on 16 vCPUs (AMD EPYC)."]}}